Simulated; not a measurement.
{"material": "amorphous SiO₂/largely crystalline HfO₂ with an oxide layer of 50% V and 50% Y, at 3.6×10¹⁴ cations/cm²", "family": "thinner and thicker dipole layers between amorphous silica and largely crystalline hafnia", "design": {"dopant": "V", "codopant": "Y", "share": 50, "cations": 4}, "added_cations_1e14_per_cm2": {"V": 1.81, "Y": 1.81}, "method": "Learned potentials made this structure. NEP89 quenched the two films, and PET-MAD relaxed them, and then, with every mass set to 25 u, melted the middle of the stack at 5000 K, held it at 3200 K for 4.5 ps, cooled it to 1400 K in 9 ps and then to 100 K, and relaxed it. r²SCAN at 500 eV (PAW, Γ point, dipole correction) then relaxed it for up to 12 steps, towards 0.12 eV/Å. Atoms tagged 0 stayed where the potentials put them, and those tagged 2 moved as one body. The undoped stacks' and crystalline oxides' values were calculated beforehand in the DFT code, with the same PAW files. A threshold shift is the vacuum step of a blank, which is the same stack with a layer of HfO₂, less this stack's. The blank's layer has as many cations as this one. What HSE06 adds to the blank is taken from a blank with eight. No cell was tested for whether bonds still join the silica to the hafnia.", "check_against_measurements": "At this dose the method failed its check. With La, Al and Y, mean shifts from the blank were 0.165 V off, where predicting no shift gives 0.166, though the three came out in the measured order. From the stack with no layer, which wasn't the check's zero, they were 0.05 V off. The measured values were interpolated or scaled from other doses, and the other elements and quantities are unchecked at this one. No measured shift was compared for V. Measured with Y alone, in other stacks: −0.14 V for 0.1 nm of its oxide, and −0.22 V for 0.7 nm (Zheng et al., IEEE Transactions on Electron Devices, 2022).", "limits": "There is no silicon channel, gate metal or fixed charge, and the layer was put at the interface by hand. The potentials have no explicit long-range electrostatics. PET-MAD's energies favour large dipoles more than r²SCAN's do, so it probably exaggerates differences between layers. The slab's free faces can set its gap. The melt's height is fixed by an assumed volume for each oxide, which the added thickness mostly repeats.", "note": "This is one small glass. Its step scatters from glass to glass by 0.6 to 1.2 V, depending on the layer, so only the mean of many is a prediction. A state's shares are as the DFT code divides it among the atoms, and another division would give other shares.", "zero_of_the_shifts": "The blank only adds HfO₂ to HfO₂, which should shift nothing, yet its vacuum step lies 0.21 ± 0.05 V from that of the stack with no layer, for an unknown cause. So the zero of these shifts is unsure by about that much, and those from the blank were mostly more negative than the measured ones. This layer's mean shift is negative from the blank and positive from the stack with no layer, so the calculation doesn't show which way it moves a threshold.", "threshold_shift_of_all_cells_V": {"mean": -0.202, "standard_error": 0.075, "cells": 128, "mean_from_the_stack_with_no_layer": 0.011}, "r2SCAN": {"vacuum_step_hafnia_less_silica_eV": -0.737, "slab_gap_eV": 2.749, "highest_filled_state_shares": {"O": 0.95, "Si": 0.0, "Hf": 0.05, "Y": 0.0, "V": 0.0}, "lowest_empty_state_shares": {"O": 0.28, "Si": 0.0, "Hf": 0.03, "Y": 0.01, "V": 0.68}, "threshold_shift_V": -1.101, "largest_force_left_eV_per_angstrom": 0.11, "dopants": {"V": {"effective_coordination_number": 3.91, "oxygen_bond_angstrom": 1.71, "share_of_its_oxygens_on_Si": 0.12, "share_of_its_oxygens_on_Hf": 0.75}, "Y": {"effective_coordination_number": 5.8, "oxygen_bond_angstrom": 2.268, "share_of_its_oxygens_on_Si": 0.3, "share_of_its_oxygens_on_Hf": 0.7}}, "Si_O_Si_bridges": 44, "oxygens_on_one_Si": 7, "O_O_bonds": 0}, "structure_from_the_learned_potentials": {"cell_angstrom": [10.5, 10.5, 28.0], "elements": "O Si Si O O Si Si O O Si O O O O O O Si Si O O O O O Si O O O O O Si O O Si Si Si O O O O O Si O Si O O Si O Si O O O O O O Si Si Si O Si O Si O O O O O Si Si Si O O O O O O O Hf O O Hf Hf O Hf O Hf O O Hf O O O Hf O O Hf O Hf O O Hf O O O O Hf O O O Hf Hf O O O Hf O Hf O Hf O O O Hf O Hf O Hf O O O Hf O O Hf O O Hf O Hf O O O Hf O O O O O O O O Y V V O Y O", "tags": "011101101001001000001100111100000101100011010011010001100011010011011000122121121211212112122221111211222212211222212111211221121211122122112122111111111111", "positions_angstrom": [[3.617, 1.126, 7.295], [0.854, 3.942, 11.529], [7.445, 0.034, 12.902], [7.968, 0.852, 14.186], [2.63, 7.328, 5.468], [6.894, 5.463, 11.71], [3.044, 1.579, 11.256], [6.095, 4.151, 5.705], [6.876, 6.04, 13.244], [1.507, 3.139, 6.091], [9.418, 0.23, 5.922], [2.101, 8.537, 9.839], [2.141, 4.634, 5.852], [0.182, 6.115, 5.914], [6.222, 2.745, 9.959], [10.441, 2.784, 5.758], [6.279, 2.517, 5.895], [1.749, 6.162, 6.244], [7.219, 9.412, 6.773], [8.988, 1.961, 7.845], [2.749, 0.02, 11.721], [10.345, 3.273, 12.61], [2.459, 2.173, 5.194], [8.832, 9.543, 6.874], [6.493, 3.888, 12.172], [4.428, 8.523, 10.94], [0.023, 7.007, 10.728], [2.16, 7.941, 12.262], [9.32, 8.074, 6.478], [2.61, 7.685, 8.564], [4.846, 8.746, 6.235], [6.202, 2.205, 7.494], [6.778, 5.261, 6.695], [9.653, 8.857, 13.613], [9.443, 6.507, 6.85], [10.278, 1.282, 10.239], [7.019, 1.194, 11.827], [1.699, 2.822, 7.686], [9.465, 6.393, 8.481], [7.808, 2.2, 5.443], [0.896, 6.924, 12.097], [5.845, 6.308, 10.753], [3.26, 8.761, 6.011], [0.07, 4.443, 10.17], [5.09, 1.649, 5.178], [9.194, 1.832, 6.22], [3.025, 1.419, 9.66], [2.873, 8.965, 11.213], [9.324, 9.931, 8.373], [8.288, 5.55, 10.862], [3.969, 6.852, 8.877], [2.619, 8.9, 7.489], [6.53, 4.688, 8.195], [2.073, 2.87, 11.472], [6.04, 2.433, 11.517], [3.077, 2.262, 8.322], [6.088, 8.315, 7.141], [6.265, 6.781, 6.651], [9.673, 5.824, 10.009], [1.907, 3.938, 14.532], [3.602, 1.123, 5.664], [4.498, 2.037, 11.842], [8.343, 5.433, 6.351], [1.749, 6.509, 7.852], [8.732, 9.56, 12.46], [8.691, 8.344, 14.83], [5.746, 3.326, 8.572], [9.574, 0.926, 8.948], [5.118, 7.485, 9.88], [5.972, 8.356, 8.774], [3.092, 10.142, 5.161], [4.138, 3.494, 8.422], [6.242, 9.546, 13.259], [0.206, 7.933, 20.815], [0.254, 9.684, 22.77], [9.455, 9.816, 19.251], [1.62, 9.683, 21.295], [3.202, 4.574, 17.748], [9.778, 0.063, 16.78], [6.869, 2.676, 21.314], [10.478, 8.229, 18.773], [5.458, 0.931, 20.825], [8.507, 1.386, 15.953], [9.566, 5.0, 17.903], [9.461, 4.427, 22.406], [9.672, 4.891, 14.616], [8.313, 9.68, 22.836], [6.605, 4.628, 14.989], [6.814, 0.956, 16.883], [7.98, 4.426, 21.027], [5.958, 4.314, 17.124], [6.869, 6.177, 21.313], [3.056, 9.681, 22.83], [8.315, 6.18, 22.835], [1.62, 2.682, 21.293], [6.741, 9.589, 19.192], [6.799, 7.776, 18.331], [6.616, 5.914, 19.105], [7.878, 3.359, 15.894], [6.872, 9.678, 21.309], [4.328, 10.31, 18.07], [1.575, 1.001, 17.155], [5.499, 2.676, 22.786], [5.454, 4.426, 20.827], [1.619, 6.183, 21.295], [2.735, 7.933, 21.011], [5.917, 8.472, 16.599], [7.984, 7.928, 21.022], [9.459, 7.929, 22.405], [4.935, 4.22, 18.763], [8.711, 7.568, 17.988], [5.455, 7.922, 20.827], [8.314, 2.676, 22.839], [9.461, 0.93, 22.404], [5.5, 6.174, 22.786], [1.052, 9.897, 15.952], [0.204, 4.431, 20.814], [5.938, 0.86, 18.572], [10.311, 2.296, 15.228], [0.58, 8.176, 16.821], [0.256, 2.682, 22.771], [2.842, 0.905, 18.653], [6.714, 2.847, 19.186], [4.202, 4.43, 22.408], [5.499, 9.678, 22.776], [1.028, 4.66, 18.338], [1.248, 6.382, 19.199], [2.738, 0.93, 21.009], [9.054, 2.294, 18.034], [4.202, 7.929, 22.408], [3.995, 7.526, 18.154], [1.395, 5.375, 12.192], [10.348, 0.934, 18.625], [2.734, 4.435, 21.012], [0.255, 6.18, 22.772], [3.092, 5.051, 15.76], [0.208, 0.936, 20.814], [4.204, 0.929, 22.406], [1.545, 9.823, 19.166], [4.293, 2.316, 18.755], [7.986, 0.929, 21.019], [7.897, 3.953, 17.875], [3.057, 2.681, 22.822], [3.057, 6.183, 22.827], [3.976, 6.883, 15.542], [0.341, 9.819, 14.13], [1.399, 2.602, 19.15], [1.178, 5.448, 16.505], [2.98, 9.32, 16.016], [10.361, 7.401, 13.256], [6.593, 7.898, 14.514], [4.132, 8.214, 16.698], [0.225, 3.623, 14.302], [4.702, 4.318, 14.818], [9.637, 6.548, 16.05], [7.327, 6.183, 15.936]]}, "structure_after_r2SCAN": {"cell_angstrom": [10.5, 10.5, 28.0], "elements": "O Si Si O O Si Si O O Si O O O O O O Si Si O O O O O Si O O O O O Si O O Si Si Si O O O O O Si O Si O O Si O Si O O O O O O Si Si Si O Si O Si O O O O O Si Si Si O O O O O O O Hf O O Hf Hf O Hf O Hf O O Hf O O O Hf O O Hf O Hf O O Hf O O O O Hf O O O Hf Hf O O O Hf O Hf O Hf O O O Hf O Hf O Hf O O O Hf O O Hf O O Hf O Hf O O O Hf O O O O O O O O Y V V O Y O", "tags": "011101101001001000001100111100000101100011010011010001100011010011011000122121121211212112122221111211222212211222212111211221121211122122112122111111111111", "positions_angstrom": [[3.617, 1.126, 7.295], [0.758, 4.043, 11.645], [7.358, 0.203, 13.003], [7.663, 0.914, 14.419], [2.63, 7.328, 5.468], [6.822, 5.595, 11.773], [2.95, 1.664, 11.288], [6.095, 4.151, 5.705], [6.724, 6.186, 13.301], [1.507, 3.139, 6.091], [9.418, 0.23, 5.922], [2.078, 8.551, 9.822], [2.141, 4.634, 5.852], [0.182, 6.115, 5.914], [6.184, 2.743, 9.969], [10.441, 2.784, 5.758], [6.279, 2.517, 5.895], [1.749, 6.162, 6.244], [7.219, 9.412, 6.773], [8.988, 1.961, 7.845], [2.692, 0.083, 11.707], [10.209, 3.465, 12.737], [2.459, 2.173, 5.194], [8.832, 9.543, 6.874], [6.355, 4.04, 12.142], [4.389, 8.612, 10.896], [-0.023, 7.09, 10.732], [2.14, 8.012, 12.251], [9.32, 8.074, 6.478], [2.61, 7.685, 8.564], [4.846, 8.746, 6.235], [6.202, 2.205, 7.494], [6.778, 5.261, 6.695], [9.594, 9.048, 13.702], [9.443, 6.507, 6.85], [10.156, 1.283, 10.299], [6.98, 1.409, 11.978], [1.699, 2.822, 7.686], [9.465, 6.393, 8.481], [7.808, 2.2, 5.443], [0.826, 7.052, 12.12], [5.797, 6.395, 10.774], [3.26, 8.761, 6.011], [0.001, 4.512, 10.257], [5.09, 1.649, 5.178], [9.194, 1.832, 6.22], [2.948, 1.499, 9.692], [2.833, 9.032, 11.192], [9.324, 9.931, 8.373], [8.235, 5.681, 10.933], [3.969, 6.852, 8.877], [2.619, 8.9, 7.489], [6.53, 4.688, 8.195], [1.937, 2.916, 11.566], [5.956, 2.56, 11.544], [3.077, 2.262, 8.322], [6.088, 8.315, 7.141], [6.265, 6.781, 6.651], [9.62, 5.893, 10.05], [1.619, 4.132, 14.795], [3.602, 1.123, 5.664], [4.41, 2.148, 11.844], [8.343, 5.433, 6.351], [1.749, 6.509, 7.852], [8.727, 9.858, 12.584], [8.57, 8.484, 14.849], [5.746, 3.326, 8.572], [9.53, 0.924, 8.972], [5.087, 7.54, 9.882], [5.972, 8.356, 8.774], [3.092, 10.142, 5.161], [4.138, 3.494, 8.422], [6.18, 9.637, 13.163], [-0.213, 8.345, 21.04], [-0.164, 10.096, 22.995], [9.034, 10.206, 19.464], [1.202, 10.094, 21.52], [2.89, 4.964, 17.975], [9.463, 0.37, 16.991], [6.451, 3.087, 21.538], [9.965, 8.572, 19.002], [5.04, 1.342, 21.05], [8.166, 1.643, 16.132], [9.223, 5.319, 18.075], [9.042, 4.838, 22.63], [9.472, 5.169, 14.756], [7.895, 10.092, 23.06], [6.302, 4.888, 15.122], [6.461, 1.367, 17.109], [7.562, 4.837, 21.252], [5.65, 4.664, 17.285], [6.451, 6.588, 21.538], [2.638, 10.092, 23.054], [7.896, 6.592, 23.06], [1.202, 3.093, 21.517], [6.337, 9.993, 19.403], [6.282, 8.19, 18.549], [6.177, 6.329, 19.339], [7.562, 3.625, 16.01], [6.454, 10.089, 21.534], [3.971, 10.735, 18.3], [1.267, 1.36, 17.353], [5.081, 3.088, 23.011], [5.035, 4.837, 21.052], [1.201, 6.594, 21.52], [2.317, 8.345, 21.236], [5.643, 8.821, 16.601], [7.565, 8.339, 21.247], [9.041, 8.34, 22.63], [4.649, 4.65, 18.965], [8.245, 7.914, 18.172], [5.036, 8.333, 21.051], [7.895, 3.087, 23.064], [9.043, 1.341, 22.629], [5.082, 6.586, 23.011], [0.751, 10.197, 16.226], [-0.215, 4.843, 21.038], [5.564, 1.282, 18.792], [9.948, 2.532, 15.355], [0.219, 8.506, 17.099], [-0.162, 3.094, 22.996], [2.49, 1.322, 18.883], [6.374, 3.273, 19.397], [3.784, 4.842, 22.632], [5.08, 10.09, 23.001], [0.703, 5.04, 18.554], [0.833, 6.762, 19.411], [2.319, 1.342, 21.234], [8.709, 2.608, 18.184], [3.784, 8.341, 22.632], [4.01, 7.906, 18.324], [1.296, 5.492, 12.278], [10.002, 1.28, 18.853], [2.315, 4.846, 21.236], [-0.163, 6.592, 22.996], [2.776, 5.319, 15.976], [-0.21, 1.347, 21.038], [3.785, 1.34, 22.631], [1.132, 10.253, 19.39], [3.943, 2.744, 18.978], [7.568, 1.34, 21.244], [7.58, 4.234, 17.999], [2.638, 3.093, 23.047], [2.638, 6.595, 23.051], [3.57, 7.186, 15.74], [0.229, 9.991, 14.354], [1.011, 3.001, 19.361], [0.871, 5.785, 16.703], [2.712, 9.652, 16.264], [10.305, 7.644, 13.23], [6.454, 8.113, 14.566], [3.892, 8.529, 16.792], [-0.045, 3.849, 14.456], [4.387, 4.697, 14.955], [9.343, 6.821, 16.27], [7.054, 6.448, 15.995]]}, "run_times": ["melt and quench of 2 cells with the learned potential PET-MAD, 64 runs (156 atoms): 1,928 to 7,287 s each on 4 vCPUs (AMD EPYC, Intel Xeon).", "r²SCAN relaxation, 128 runs (156 atoms): 80 to 894 s each on 16 vCPUs (AMD EPYC, Intel Xeon).", "HSE06 single point, 4 runs (156 atoms): 507 to 569 s each on 16 vCPUs (AMD EPYC)."]}